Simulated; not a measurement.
{"formula": "Sr2CaBN3", "space_group": "P4/mmm", "property": "lattice thermal conductivity", "of": {"temperature_K": 600}, "method": {"name": "the phonons' Boltzmann equation with three-phonon, four-phonon and isotope scattering, and wave-like tunnelling between branches, on forces from r²SCAN", "program": "The DFT code, phono3py 4.13 and FourPhonon 1.3, with our own scripts for the force constants", "known_error": "In our tests near 300 K, some in PBEsol, crystals that were too anharmonic for this method or had imaginary modes came out at 0.3 to 4 times the measured value."}, "notes": ["Sr and Ca are ordered here on sites with like surroundings, over which a real sample may mix them at random. The conductivity is the ordered model's. Scattering by disorder is left out, so the disordered alloy's may be several times lower, above all where it mixes unlike masses.", "An element's sites are numbered in the order in which the structure lists them.", "Wavevectors q are in the reciprocal axes of the conventional cell.", "The remaining notes are on the crystal's structure and ground state.", "The gap in r²SCAN is typically 20 to 30% too narrow, by our tests."], "caution": "Some of these results are doubtful; see the notes after them.", "values": {"conductivity_W_per_m_K": null}, "structure": {"cell": {"a": 3.716, "c": 8.379}, "sites": [["Sr", "2g", 0, 0, 0.2849], ["Ca", "1c", 0.5, 0.5, 0], ["B", "1d", 0.5, 0.5, 0.5], ["N", "1a", 0, 0, 0], ["N", "2h", 0.5, 0.5, 0.3392]], "relaxed_in": "r²SCAN", "starting_structure": "a calculated one, made by putting other elements into a structure from the Materials Project or the Crystallography Open Database and relaxing it with the learned potential PET-OMat"}, "ground_state": {"method": "r²SCAN", "program": "dft", "energy_above_hull_meV_per_atom": 18, "magnetic_order": "none"}, "notes_on_the_results": {"notes": ["The conductivity isn't settled, since at 600 K the calculated widths of its phonons are on average 32.0% of their frequencies, counting none as over 100%, and we trust this perturbation theory only up to 8%. Without four-phonon scattering, whose calculated rates are unsure once they are so high, the mean width would be 8.4%. The fitted force constants give no imaginary phonon.", "The solution itself came to 1.22 W/(m K), as a mean over directions. That and the figures below may be far off, and count as no values. In our tests, crystals that were too anharmonic mostly came out at 0.4 to 0.9 times their measured conductivities, but CuI at 4 times. The force constants were fitted to the forces in 98 randomly displaced supercells, with Born charges found by perturbation theory with r²SCAN.", "By direction, the solution came to 0.97 W/(m K) in the plane of a and b, and 1.72 along c.", "The heat capacity is 2.28 MJ/(m³ K). In displacements as large as classical thermal motion's, the cubic forces are 24% of the harmonic ones. The strongest bonds set that figure, which says little of a loosely held atom. Over all the modes, most of which carry little heat, the phonons' widths are on average 32.0% of their frequencies, and would be 8.4% without four-phonon scattering. Four-phonon collisions make 51% of the scattering of those that carry the heat.", "Half of the heat is carried by phonons below 127 cm⁻¹, and nine tenths below 516, in a spectrum that reaches 1750 and whose widest gap runs from 1028 to 1654. Half is carried by free paths of over 0.89 nm, in modes that hold 4.7% of the heat capacity. Half is carried by phonons that are faster than 2.6 km/s, and half by those that live longer than 0.31 ps. These medians follow whichever modes still carry the heat, so more scattering can raise them.", "By frequency, in steps of 100 cm⁻¹ from zero, the shares of the heat are 34, 28, 13, 10, 2 and 12%, with 1% above 600. By branch, counted from the lowest at each wavevector, the first 6 carry 13, 12, 8, 13, 1 and 5%, and the other 15 together 48%.", "These are the 8 modes with the largest shares of the heat on this mesh of 1,575 wavevectors, each with its number of equivalent wavevectors, its frequency, speed and lifetime, and their joint share: branch 3 at q = (1/15, 0, 0), ×4, 37 cm⁻¹, 6.2 km/s, 1.1 ps, 1.6%; branch 1 at q = (1/15, 0, 0), ×4, 11 cm⁻¹, 2.2 km/s, 7.9 ps, 1.5%; branch 3 at q = (1/15, 0, 1/7), ×8, 43 cm⁻¹, 5.1 km/s, 0.78 ps, 1.3%; branch 3 at q = (0, 0, 1/7), ×2, 30 cm⁻¹, 5.2 km/s, 2.3 ps, 1.1%; branch 17 at q = (2/15, 1/15, 1/7), ×16, 529 cm⁻¹, 6.2 km/s, 0.36 ps, 1.1%; branch 1 at q = (1/15, 1/15, 1/7), ×8, 28 cm⁻¹, 3.1 km/s, 1.7 ps, 1.0%; branch 1 at q = (0, 0, 1/7), ×2, 10 cm⁻¹, 1.6 km/s, 22 ps, 1.0%; branch 2 at q = (0, 0, 1/7), ×2, 10 cm⁻¹, 1.6 km/s, 22 ps, 1.0%. The modes nearest Γ also stand for the longer waves that the mesh misses, so their shares, and those of the lowest frequencies, depend on the mesh. The four-phonon rates are sampled at random, so the lifetime and share of a mode that is scattered mostly that way can be far off.", "It would be 84% higher without four-phonon scattering, the same with one isotope of each element, and the same by relaxation times, which treat every collision as resisting the flow. Tunnelling between modes gives 63% of it, or 0.77 W/(m K), which is left out of the shares of the heat above. In grains of 100 nm, whose walls scatter every phonon, it is 1.21 W/(m K), or 99% as much. That includes 0.77 W/(m K) of tunnelling, which was calculated again with the walls' scattering added to the modes' widths. Of the heat in those grains, tunnelling aside, half is carried below 134 cm⁻¹ and nine tenths below 517, and the lowest three branches carry 32%. With tunnelling, the conductivity within such a grain is 0.96 W/(m K) along a, 0.96 along b and 1.71 along c. Tunnelling isn't calculated again for the mean values without four-phonon scattering and with one isotope of each element, but is held at 0.77 W/(m K).", "By the fitted force constants, the lowest optical mode at Γ is 44 cm⁻¹, moving the atoms mostly perpendicular to c, with 88% of its kinetic energy on N (88% on N1) and 11% on Ca; and the lowest mode of the waves that double the cell, at Z, is 23 cm⁻¹, moving the atoms mostly perpendicular to c, with 68% of its kinetic energy on Sr, 19% on Ca and 14% on N (12% on N2). Under 40 cm⁻¹ the fit can be off by tens of cm⁻¹, and can hide a weak instability. A mode can be low because its atoms are heavy, so these shares needn't show which atom is held most loosely.", "At 600 K its phonons are strongly damped. Heat then also shifts their frequencies, which is left out, and can change the value by a third or more. The widths and the four-phonon share may be too high, and the conductivity too low, since the crystal has stiff bonds, with phonons up to 1750 cm⁻¹, and where such bonds swing, as in a molecular ion, this method can overstate four-phonon scattering.", "A separate calculation of its harmonic spectrum, by frozen waves, found no imaginary mode at its own wavevectors."]}, "run_times": {"this_property": ["Drawing of randomly displaced supercells: 1 s on 4 vCPUs (AMD EPYC).", "r²SCAN single point, 88 runs: from 10 s (21 atoms, 20 k-points) to 36 s (35 atoms, 10 k-points) on 4 vCPUs, summing to 27 min.", "r²SCAN single point, 14 runs: from 7 s (21 atoms, 45 k-points) to 15 s (35 atoms, 36 k-points) on 16 vCPUs (AMD EPYC), summing to 2.4 min.", "r²SCAN DFPT permittivity and Born charges with their ground state (7 atoms, 196 k-points, further k-points of its own for the field's response): 12 s on 16 vCPUs (AMD EPYC).", "phono3py and FourPhonon, phonon Boltzmann transport with three-phonon scattering and randomly sampled four-phonon processes, after a fit of force constants to given forces (7 atoms, 1,575 three-phonon q-points): 2.6 min on 16 vCPUs (AMD EPYC).", "Together these used 3.2 vCPU-hours."]}}